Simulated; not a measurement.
{"step": "SiHN(CH3)2* → N(CH3)2* + SiH*", "face": "C54-TiSi₂(111)", "about": "Part of a network of reactions for the thermal atomic layer deposition of TiSi2 on itself. The slab was cut from the crystal at rev-vdW-DF2's lattice (a = 4.805, b = 8.267, c = 8.541 Å), and is 6.9 Å thick, with its lowest 42% of atoms held and Si outermost. In rev-vdW-DF2 it had the lowest surface energy of 26 endings of 9 low-index faces that aren't polar, each in its smallest cell, at chemical potentials midway between those of the film's equilibria with its two neighbouring solids. In rev-vdW-DF2's tests of this slab with Cl, CO and an adatom, a finer k-mesh than the energies' moved an energy of adsorption by up to 0.01 eV (1.1%), a wider cell (where the site was the same) by 0.006 eV (0.5%), and more held layers by 0.04 eV (3.5%), where the percentages are of those energies' mean size. The film is taken to be this form of the crystal, though it may grow in another, or be amorphous.", "method": "Plane-wave PAW DFT in our DFT code. rev-vdW-DF2 made the structures and vibrations, from starts that learned potentials proposed, and r²SCAN+rVV10, optB88-vdW and RPBE are single points on those structures. optB88-vdW is close kin to rev-vdW-DF2, so their agreement shows little, and RPBE has no dispersion, so it binds large fragments too weakly. A star marks what is adsorbed. Each fragment is alone in its cell on a clean face, where a film that grows is crowded and rough. Energies are electronic, with no zero-point energy unless they say so. The slab is Ti24Si48, with its lowest 30 atoms held, in a cell of 1.36 nm² by 25 Å, with a dipole correction. Its k-mesh is 2×2 shifted for structures and 3×3 for energies, which are extrapolated from a Gaussian smearing of 0.2 eV. Each energy had a search for lower electronic states. rev-vdW-DF2's also tested for a magnet, and the other methods have spin only where it found one. Wavenumbers are with the slab held still, so by the reduced mass the stretch of a bond to one of its atoms is too low, by up to about half where that atom is much the lighter. Reactants and products are each at their lowest found, and apart, from runs that aren't among those timed here. Atoms count as bonded within 1.22 times the sum of their covalent radii plus 0.1 Å, and hollows of different stacking aren't told apart.", "search": "The learned potential PET-MAD began 18 scans and 40 guesses with the bonds half made, and refined the lowest, which it also tried at 24 other places. Another learned potential climbed from 32 copies of the lowest tops. DFT tried 4 of the lowest paths, and a lower one may exist. Moves between sites and conformers are taken to be faster than the step. One calculator jumped between all these structures, which is the likely cause of any warning on its trajectory's energy.", "known_errors": ["Against 15 barriers of small molecules on Ru, Rh, Ir and NiAl, derived from measurements (three are those of functionals that match molecular beams, one of them RPBE), the mean absolute error was 0.41 eV (46% of the mean size) in rev-vdW-DF2, 0.50 (55%) in r²SCAN+rVV10, 0.35 (39%) in optB88-vdW and 0.16 (18%) in RPBE. On average rev-vdW-DF2 put the 7 from the gas 0.56 eV (77%) too low, the 5 splittings on the surface 0.29 eV (31%) too low and the 3 recombinations 0.28 eV (22%) too high. In rev-vdW-DF2, 29 differences between them of over 0.2 eV (0.87 on average) were 58% off, and 86% had the right sign. So rev-vdW-DF2 missed our pass mark (0.2 eV and 25%, with differences under 50% off and 85% right in sign). RPBE met it. Trends between faces are barely tested. No measured case had a halogen, a precursor or a large ligand, or was on Mo or a silicide.", "A random 162 steps were searched again on PET-MAD alone, about three times as hard and from another seed. In rev-vdW-DF2 its top was over 0.1 eV lower (about 14% of a typical barrier) in 24, and that much higher in 11. Only 10 of the lower ones were converged saddles that lead to the products, and those were at most 0.5 eV lower.", "As a test of the program alone, VASP made r²SCAN+rVV10 single points on the same structures for 1099 steps of smaller fragments without spin. Its barriers differed from our DFT code's by a mean 0.004 eV (0.6% of their mean size), and by at most 0.03."], "outcome": "The top is a saddle that was converged on DFT's forces, with a negative curvature along its mode. DFT relaxations from its two sides gave the structures before and after it. Those could stop at 0.05 eV/Å, so either may be a shelf and no true minimum.", "top_above_the_reactants_eV": {"rev-vdW-DF2": 0.58, "r²SCAN+rVV10": 0.72, "optB88-vdW": 0.67, "RPBE": 0.87, "range": "0.29 eV, 41% of their mean size (0.14 eV without RPBE)"}, "reaction_energy_eV": {"rev-vdW-DF2": 0.0, "r²SCAN+rVV10": 0.06, "optB88-vdW": 0.11, "RPBE": 0.42, "range": "0.42 eV, 285% of their mean size (0.11 eV without RPBE)", "signs": "too near zero to tell"}, "rates": {"about": "By transition-state theory, at kT/h over the highest in free energy of the top and the two sides, with no tunnelling, diffusion or count of equivalent paths. Where two fragments meet, a constant is per site, and is to be multiplied by both coverages. The adsorbate's atoms vibrate harmonically on a rigid slab, with imaginary modes and those under 50 cm⁻¹ raised to that, which understates the entropy of what is loosely bound.", "°C": [200, 300, 400], "forward": {"rev-vdW-DF2_zero_point_change_to_the_top_eV": -0.05, "rev-vdW-DF2_prefactor_over_the_top_at_300_°C_per_s": "6.4e+11", "log10_rate_constant_per_s": {"rev-vdW-DF2": [6.1, 7.1, 7.8], "r²SCAN+rVV10": [4.6, 5.9, 6.8], "optB88-vdW": [5.2, 6.3, 7.2], "RPBE": [3.0, 4.6, 5.7], "range": [3.1, 2.5, 2.1], "range_without_RPBE": [1.5, 1.2, 1.0]}}, "backward": {"rev-vdW-DF2_zero_point_change_to_the_top_eV": -0.03, "rev-vdW-DF2_prefactor_over_the_top_at_300_°C_per_s": "1.1e+13", "log10_rate_constant_per_s": {"rev-vdW-DF2": [7.1, 8.1, 8.9], "r²SCAN+rVV10": [6.2, 7.4, 8.3], "optB88-vdW": [7.4, 8.4, 9.1], "RPBE": [8.5, 9.4, 9.9], "range": [2.3, 2.0, 1.6], "range_without_RPBE": [1.2, 1.0, 0.8]}}}, "in_rev-vdW-DF2": {"apart": {"SiHN(CH3)2*": "Si to 2 Si and 1 Ti", "N(CH3)2*": "N to 1 Si and 1 Ti", "SiH*": "Si to 3 Si and 2 Ti"}, "along_the_path": {"before": {"eV_against_the_top_on_the_structures_mesh": -0.11, "parting_N5–Si10_Å": 1.95, "bonded": "N to 1 Si; Si to 3 Si and 2 Ti"}, "top": {"eV_against_the_top_on_the_structures_mesh": 0.0, "parting_N5–Si10_Å": 2.37, "bonded": "N to 1 Si; Si to 3 Si and 2 Ti"}, "after": {"eV_against_the_top_on_the_structures_mesh": -0.26, "parting_N5–Si10_Å": 3.52, "bonded": "N to 1 Si; Si to 3 Si and 2 Ti"}}, "at_the_top": {"bonds_to_the_slab_Å": {"N5–Si(s)": [1.84], "Si10–Si(s)": [2.43, 2.62, 2.71], "Si10–Ti(s)": [2.68, 2.78]}, "own_bonds_Å": {"C1–N5": 1.47, "N5–C6": 1.47, "N5–Si10": 2.37, "Si10–H11": 1.5}, "bader_charge_e": -0.65, "bader_charges_e": {"C1": 0.3, "N5": -1.38, "C6": 0.31, "Si10": 0.66}, "work_function_eV": {"clean": 4.68, "with_it": 4.14}, "d_band_centre_of_the_bonded_atoms_when_clean_eV": 1.08, "largest_move_of_a_slab_atom_Å": 0.54, "wavenumbers_cm-1": "126i 73 116 156 177 202 219 229 264 272 334 382 501 825 896 1022 1060 1118 1124 1208 1379 1403 1410 1427 1430 1446 2048 2887 2896 2950 2954 2962 2988", "structure_Å": "C1 0.00 0.00 2.67; H2 0.63 -0.53 3.41; H3 -0.78 0.57 3.22; H4 0.63 0.71 2.12; N5 -0.60 -0.97 1.75; C6 -1.43 -1.93 2.47; H7 -2.29 -1.44 2.96; H8 -0.83 -2.45 3.24; H9 -1.83 -2.69 1.77; Si10 1.13 -2.19 0.70; H11 1.58 -2.15 2.13; Si(s) -1.20 -0.31 0.14; Ti(s) 0.39 -1.53 -1.79; Ti(s) 3.33 -2.33 -1.00; Si(s) -0.47 -3.75 -0.66; Si(s) 2.18 -0.01 -0.53; Si(s) 2.04 -4.35 0.07"}}, "run_times": ["a search for a fragment's poses with the learned potential PET-MAD (83 atoms): 689 s on 16 vCPUs (AMD EPYC).", "a search for a step's saddles with the learned potential PET-MAD (83 atoms): 930 s on 16 vCPUs (AMD EPYC).", "rev-vdW-DF2 search for a saddle and its ends in our DFT code, with the learned potential PET-MAD choosing the steps, 2 runs (83 atoms): 401 to 811 s each on 16 vCPUs (AMD EPYC, Intel Xeon).", "rev-vdW-DF2 relaxation of a slab in our DFT code (72 atoms): 25 s on 16 vCPUs (AMD EPYC).", "rev-vdW-DF2 single point on a slab in our DFT code, with a search for lower electronic states, 3 runs (72 to 83 atoms): 14 to 336 s each on 16 vCPUs (AMD EPYC).", "r²SCAN+rVV10 single point on a slab in our DFT code, with a search for lower electronic states, 2 runs (72 to 83 atoms): 85 to 165 s each on 16 vCPUs (AMD EPYC).", "optB88-vdW single point on a slab in our DFT code, with a search for lower electronic states, 2 runs (72 to 83 atoms): 27 to 65 s each on 16 vCPUs (AMD EPYC).", "RPBE single point on a slab in our DFT code, with a search for lower electronic states, 2 runs (72 to 83 atoms): 19 to 41 s each on 16 vCPUs (AMD EPYC).", "searches for saddles and their ends with a learned potential, and not DFT (83 atoms): 10 s on one shared H100.", "rev-vdW-DF2 force constants of an adsorbate by finite differences in our DFT code, 2 runs (83 atoms): 531 to 643 s each on 16 vCPUs (AMD EPYC)."]}